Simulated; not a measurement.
{"formula": "Na5Li3Br8", "space_group": "R-3m", "property": "Bader charges", "method": {"name": "r²SCAN, with Bader's analysis of the density", "program": "our DFT code", "known_error": "In our tests on over 100 crystals, our DFT code's and VASP's mean charges of an element differed by 0.01 e in the median, and by about 0.3 e at most, in perchlorates, where our DFT code's match a calculation with all the electrons."}, "notes": ["A Bader charge is not an oxidation state: in a salt it's usually smaller, and in an alloy it also counts how the atoms share the space.", "Our own script averages the atoms' charges, and gives any maximum of the density on a bond between two like atoms of a non-metal or metalloid to those atoms.", "The remaining notes are on the crystal's structure and ground state.", "The gap of a halide in r²SCAN is typically 25 to 35% too narrow, by our tests."], "values": {"mean_charges_e": {"Na": 0.87, "Li": 0.92, "Br": -0.89}, "mean_basin_volumes_Å3": {"Na": 9.4, "Li": 4.2, "Br": 40.9}}, "structure": {"cell": {"a": 8.166, "c": 20.096}, "sites": [["Na", "3a", 0, 0, 0], ["Na", "3b", 0, 0, 0.5], ["Na", "9d", 0.5, 0, 0.5], ["Li", "9e", 0.5, 0, 0], ["Br", "6c", 0, 0, 0.2559], ["Br", "18h", 0.1624, 0.8376, 0.5876]], "relaxed_in": "r²SCAN", "starting_structure": "a calculated one from the Alexandria database"}, "ground_state": {"method": "r²SCAN", "program": "our DFT code", "energy_above_hull_meV_per_atom": 15, "magnetic_order": "none"}, "run_times": {"this_property": ["Our DFT code, r²SCAN single point with Bader charges (16 atoms, 5×5×5 k-mesh): 18 s on 4 vCPUs (Intel Xeon)."]}}